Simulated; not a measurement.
{"formula": "NbCuIn", "space_group": "I4mm", "property": "electric field gradients and quadrupole couplings", "method": {"name": "r²SCAN", "program": "dft", "known_error": "In our tests on 74 crystals, 83 quadrupole couplings of various elements lay typically 10% from the measured ones, and within 25% four times in five, though small ones can be far off."}, "notes": ["The gradients are for atoms at rest. Vzz is the tensor's principal value of largest size. A coupling is the size of eQVzz/h, for the isotope's tabulated quadrupole moment Q (Stone, IAEA, INDC(NDS)-0833, 2021).", "Spin–orbit coupling is left out, which can move the gradients at and beside In. In our tests it moved some heavy elements' by next to nothing, and Bi's in Bi₂Se₃ by over half."], "caution": "Some of these results are doubtful; see the notes after them.", "structure": {"cell": {"a": 2.985, "c": 11.296}, "sites": [["Nb", "2a", 0, 0, 0], ["Cu", "2a", 0, 0, 0.3482], ["In", "2a", 0, 0, 0.6929]], "relaxed_in": "r²SCAN", "starting_structure": "a calculated one from the Alexandria database"}, "values": {"sites": {"Nb": {"Vzz_1e21_V_per_m2": 6.94, "asymmetry": 0.0, "isotope": "93Nb", "quadrupole_coupling_size_MHz": 53.7, "highest_NQR_line_MHz": 8.95}, "Cu": {"Vzz_1e21_V_per_m2": -0.35, "asymmetry": 0.0, "Vzz_axis": "along c", "isotope": "63Cu", "quadrupole_coupling_size_MHz": 1.87, "highest_NQR_line_MHz": 0.937}, "In": {"Vzz_1e21_V_per_m2": -6.9, "asymmetry": 0.0, "isotope": "115In", "quadrupole_coupling_size_MHz": 129, "highest_NQR_line_MHz": 21.5}}}, "ground_state": {"method": "r²SCAN", "program": "dft", "energy_above_hull_meV_per_atom": 66, "magnetic_order": "none"}, "notes_on_the_results": {"notes": ["By Löwdin's projections, Cu's d orbitals hold 9.69 electrons, and dxy + dx²−y² − (dxz + dyz)/2 − dz² is 0.00, with z along the axis of Vzz. These counts move charge from anions to cations, so they compare only between sites with like neighbours, and to about 0.03 electron. A positive imbalance makes Vzz more positive, but uneven p orbitals, which aren't counted, often outweigh it.", "At Nb and In, a coarser mesh of k-points may change the gradient by up to a quarter, or by 0.04 × 10²¹ V/m² where it is small."]}, "run_times": {"this_property": ["r²SCAN single point with electric field gradients (3 atoms, 19,773 k-points): 36 s on 16 vCPUs (Intel Xeon).", "r²SCAN single point with electric field gradients (3 atoms, 8,000 k-points): 54 s on 4 vCPUs (Intel Xeon).", "r²SCAN single point (3 atoms, 4,096 k-points): 34 s on 4 vCPUs (Intel Xeon).", "Together these used 15 vCPU-minutes."]}}